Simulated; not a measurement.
{"formula": "BAs", "crystal": "BAs", "space_group": "F-43m", "property": "how much a point defect lowers the lattice thermal conductivity", "of": {"defect": "Zn on B's site", "site": "4a (0, 0, 0)", "charge": 0, "unpaired_electrons": 1, "masses_amu": {"Zn": 65.4, "B": 10.8}, "1e20_per_cm3_as_percent_of_the_atoms": 0.14}, "method": {"programs": "VASP 6.6.1, with our own scripts for the relaxations and force constants", "steps": ["The defect's spin and starting structure were taken from a separate search of ours in VASP, among several structures. By that search's energies in r²SCAN, set against HSE06's band edges, this is its stable charge for Fermi levels from 0 to 0.26 eV above the valence-band top, in a gap of 1.83 eV.", "The aim was to relax it in r²SCAN in supercells of 64 and 216 sites, and in HSE06 and PBEsol in 64, and to take its force constants from moving the nearby atoms by ±0.02 Å, for its scattering of phonons. The runs have a cutoff of 420 eV and one k-point, away from Γ, but for r²SCAN's relaxation in the small supercell, which has 4 symmetric ones."], "sites_in_the_supercells": {"small": 64, "large": 216}}, "no_result": "Relaxed in r²SCAN, in the small supercell with 4 symmetric k-points, its highest filled level lies only 0.04 eV below the lowest empty one of that spin. Its vibrations would then mix those levels, which force constants don't describe.", "structure": {"host": {"cell_in_Å": {"r²SCAN": {"a": 4.787}, "HSE06": {"a": 4.768}, "PBEsol": {"a": 4.778}}, "sites_in_r²SCAN": [["B", "4a", 0.0, 0.0, 0.0], ["As", "4c", 0.25, 0.25, 0.25]], "starting_structure": "a measured one from the Crystallography Open Database"}}, "run_times": ["r²SCAN relaxation in VASP (64 atoms): 525 s on 32 vCPUs (AMD EPYC)."]}